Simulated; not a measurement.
{"material": "amorphous SiO₂/largely crystalline HfO₂ with an oxide layer of 50% Ga and 50% In", "family": "dipole layers between amorphous silica and largely crystalline hafnia", "design": {"dopant": "Ga", "codopant": "In", "share": 50}, "added_cations_1e14_per_cm2": {"Ga": 3.63, "In": 3.63}, "method": "Learned potentials made this structure. NEP89 quenched the two films, and PET-MAD relaxed them, and then, with every mass set to 25 u, melted the middle of the stack at 5000 K, held it at 3200 K for 4.5 ps, cooled it to 1400 K in 9 ps and then to 100 K, and relaxed it. r²SCAN at 500 eV (PAW, Γ point, dipole correction) then relaxed it for up to 12 steps, towards 0.12 eV/Å. Atoms tagged 0 stayed where the potentials put them, and those tagged 2 moved as one body. The undoped stacks' and crystalline oxides' values were calculated beforehand in the DFT code, with the same PAW files. A threshold shift is the vacuum step of a blank, which is the same stack with a layer of HfO₂, less this stack's.", "check_against_measurements": "This method missed its check: for six elements, differences between mean shifts were 0.32 V off, where 0.25 was allowed and predicting no change gives 0.44. That supports a large change's direction, and not its size. The other quantities are unchecked. No measured shift was compared for Ga. No measured shift was compared for In.", "limits": "There is no silicon channel, gate metal or fixed charge, and the layer was put at the interface by hand. The potentials have no explicit long-range electrostatics. PET-MAD's energies favour large dipoles more than r²SCAN's do, so it probably exaggerates differences between layers. The slab's free faces can set its gap. The melt's height is fixed by an assumed volume for each oxide, which the added thickness mostly repeats.", "note": "This is one small glass. Its step scatters from glass to glass by 0.6 to 1.2 V, depending on the layer, so only the mean of many is a prediction. A state's shares are as the DFT code divides it among the atoms, and another division would give other shares.", "zero_of_the_shifts": "The blank only adds HfO₂ to HfO₂, which should shift nothing, yet its vacuum step lies 0.26 ± 0.05 V from that of the stack with no layer, for an unknown cause. So the zero of these shifts is unsure by about that much, and those from the blank were mostly more negative than the measured ones. This layer's mean shift is negative from the blank and positive from the stack with no layer, so the calculation doesn't show which way it moves a threshold.", "threshold_shift_of_all_cells_V": {"mean": -0.091, "standard_error": 0.069, "cells": 128, "mean_from_the_stack_with_no_layer": 0.173}, "r2SCAN": {"vacuum_step_hafnia_less_silica_eV": -0.9, "slab_gap_eV": 3.302, "highest_filled_state_shares": {"O": 0.95, "Si": 0.0, "Hf": 0.04, "In": 0.0, "Ga": 0.0}, "lowest_empty_state_shares": {"O": 0.58, "Si": 0.03, "Hf": 0.04, "In": 0.31, "Ga": 0.04}, "threshold_shift_V": -0.098, "largest_force_left_eV_per_angstrom": 0.093, "dopants": {"Ga": {"effective_coordination_number": 4.14, "oxygen_bond_angstrom": 1.87, "share_of_its_oxygens_on_Si": 0.12, "share_of_its_oxygens_on_Hf": 0.81}, "In": {"effective_coordination_number": 5.11, "oxygen_bond_angstrom": 2.143, "share_of_its_oxygens_on_Si": 0.28, "share_of_its_oxygens_on_Hf": 0.78}}, "Si_O_Si_bridges": 43, "oxygens_on_one_Si": 10, "O_O_bonds": 0}, "structure_from_the_learned_potentials": {"cell_angstrom": [10.5, 10.5, 29.0], "elements": "O O Si Si Si Si O Si O O O Si O O O O O O O O Si Si Si Si O O O O O O O Si O O O O O O Si O Si O O O Si Si Si Si O O Si Si Si O O O Si O O O O O O Si Si Si O O O O O O Hf O O O Hf O Hf O O Hf Hf O Hf O O O O Hf O Hf Hf O O O O O O O O O O O O O O O O Hf O O Hf Hf O Hf O O O O Hf Hf Hf O Hf Hf Hf Hf O O O O O O Hf O O O O Hf Hf O O Hf O In O O O In Ga O O In O O Ga In O Ga O O O Ga", "tags": "01000011111001110101001001000010001001101101101111101111101100010011000011211122222122212221112211222121211111121222211212121221121122211211212111111111111111111111", "positions_angstrom": [[1.488, 1.186, 7.085], [3.804, 1.252, 10.396], [5.208, 3.607, 6.429], [2.001, 6.512, 8.65], [0.108, 1.765, 7.779], [2.524, 10.424, 6.859], [0.329, 3.703, 11.19], [8.052, 1.06, 12.136], [9.442, 2.47, 16.474], [4.786, 9.343, 10.06], [6.938, 2.256, 12.184], [10.142, 4.735, 8.079], [2.964, 9.984, 8.378], [1.38, 2.342, 17.8], [9.854, 8.699, 10.433], [5.747, 9.644, 12.468], [0.076, 7.246, 5.285], [7.963, 0.224, 13.548], [6.92, 10.474, 6.297], [5.804, 6.29, 15.672], [5.449, 0.636, 6.631], [6.545, 5.991, 6.57], [4.611, 5.738, 11.723], [3.738, 6.014, 6.294], [5.057, 3.62, 8.045], [6.602, 3.822, 10.087], [7.717, 6.801, 5.814], [5.443, 2.107, 5.952], [2.614, 6.814, 5.461], [1.752, 9.341, 5.927], [3.217, 5.764, 12.656], [5.653, 4.68, 9.108], [9.348, 0.839, 7.27], [1.266, 7.563, 7.653], [7.963, 0.131, 10.81], [9.539, 5.99, 7.258], [3.376, 6.123, 7.879], [4.136, 2.649, 15.37], [9.602, 4.731, 10.919], [9.103, 8.836, 6.4], [5.68, 8.658, 11.22], [0.089, 1.721, 9.404], [10.342, 3.314, 7.299], [9.525, 1.68, 11.974], [6.871, 3.805, 11.68], [9.23, 7.217, 6.214], [3.076, 1.481, 11.885], [9.291, 9.83, 18.776], [4.513, 5.286, 10.15], [9.171, 4.518, 9.362], [0.237, 2.092, 10.99], [4.172, 0.146, 9.256], [2.054, 6.787, 13.346], [8.336, 4.469, 11.892], [10.084, 6.238, 11.167], [1.807, 7.266, 10.072], [0.446, 7.568, 10.947], [7.96, 9.428, 8.494], [1.498, 1.293, 11.528], [7.22, 2.919, 17.973], [6.523, 4.466, 6.003], [3.907, 4.44, 5.866], [3.986, 0.092, 6.111], [8.29, 9.224, 10.073], [1.427, 7.761, 6.037], [8.323, 10.082, 7.068], [5.711, 4.72, 12.408], [3.306, 2.937, 12.55], [5.176, 6.732, 6.103], [1.083, 5.178, 8.69], [6.45, 5.825, 8.221], [5.37, 0.556, 8.25], [7.454, 1.635, 19.593], [9.243, 5.277, 16.188], [7.596, 4.217, 21.893], [0.655, 4.966, 17.982], [7.686, 6.752, 16.029], [0.136, 10.404, 17.972], [7.597, 7.998, 23.272], [0.602, 6.751, 21.69], [4.097, 4.223, 21.902], [5.848, 5.334, 22.176], [4.095, 8.001, 23.277], [7.874, 10.479, 18.234], [5.847, 0.089, 22.184], [0.597, 4.222, 21.902], [9.347, 1.452, 23.664], [4.394, 5.788, 18.097], [2.346, 1.457, 23.672], [4.097, 2.753, 23.296], [5.847, 1.454, 23.662], [0.674, 6.702, 19.402], [7.591, 6.919, 19.457], [2.803, 5.424, 15.848], [2.347, 9.149, 23.708], [2.347, 3.901, 23.715], [5.861, 0.389, 20.072], [2.299, 8.062, 19.677], [9.343, 3.897, 23.714], [0.6, 9.476, 21.892], [4.089, 1.504, 21.709], [3.941, 3.299, 18.283], [2.345, 6.707, 23.655], [7.401, 7.944, 17.543], [7.595, 1.499, 21.707], [5.8, 2.879, 20.021], [7.462, 5.446, 17.985], [5.924, 5.609, 20.087], [4.018, 8.23, 17.48], [5.734, 4.262, 18.562], [9.378, 8.277, 19.249], [4.085, 6.752, 21.691], [0.602, 1.552, 16.118], [0.599, 7.999, 23.276], [5.849, 9.145, 23.704], [2.347, 0.095, 22.189], [7.597, 9.472, 21.885], [2.342, 5.538, 19.932], [4.54, 0.639, 17.928], [4.095, 9.476, 21.892], [2.943, 3.794, 14.371], [0.597, 2.752, 23.296], [4.064, 1.699, 19.63], [9.348, 6.702, 23.644], [0.695, 1.601, 19.584], [9.347, 5.333, 22.176], [2.346, 5.339, 22.18], [4.098, 7.094, 19.581], [2.228, 2.826, 20.115], [5.85, 3.899, 23.714], [9.342, 5.773, 19.945], [2.37, 0.294, 19.815], [5.845, 6.705, 23.642], [0.599, 1.504, 21.709], [7.597, 2.75, 23.292], [1.061, 7.476, 17.495], [9.406, 0.293, 20.115], [9.346, 9.142, 23.702], [5.503, 10.279, 15.646], [9.045, 3.908, 17.757], [9.348, 0.089, 22.185], [5.842, 8.126, 19.589], [7.595, 6.746, 21.688], [0.614, 6.112, 16.042], [1.173, 7.876, 12.401], [5.888, 9.473, 17.867], [9.425, 2.73, 19.406], [7.426, 8.352, 14.673], [0.32, 10.489, 14.692], [2.245, 9.793, 14.222], [6.337, 9.752, 14.133], [1.069, 5.719, 14.03], [2.702, 7.812, 14.439], [9.267, 9.249, 14.462], [3.388, 0.321, 12.966], [1.361, 2.836, 14.874], [4.218, 1.04, 16.153], [2.215, 9.36, 17.992], [5.029, 7.276, 11.743], [4.156, 6.58, 16.413], [9.776, 7.53, 15.401], [7.174, 8.21, 10.668], [2.5, 0.153, 16.182], [2.231, 4.024, 18.654]]}, "structure_after_r2SCAN": {"cell_angstrom": [10.5, 10.5, 29.0], "elements": "O O Si Si Si Si O Si O O O Si O O O O O O O O Si Si Si Si O O O O O O O Si O O O O O O Si O Si O O O Si Si Si Si O O Si Si Si O O O Si O O O O O O Si Si Si O O O O O O Hf O O O Hf O Hf O O Hf Hf O Hf O O O O Hf O Hf Hf O O O O O O O O O O O O O O O O Hf O O Hf Hf O Hf O O O O Hf Hf Hf O Hf Hf Hf Hf O O O O O O Hf O O O O Hf Hf O O Hf O In O O O In Ga O O In O O Ga In O Ga O O O Ga", "tags": "01000011111001110101001001000010001001101101101111101111101100010011000011211122222122212221112211222121211111121222211212121221121122211211212111111111111111111111", "positions_angstrom": [[1.488, 1.186, 7.085], [3.841, 1.326, 10.288], [5.208, 3.607, 6.429], [2.001, 6.512, 8.65], [0.108, 1.765, 7.779], [2.524, 10.424, 6.859], [0.387, 3.779, 11.153], [8.148, 1.106, 12.094], [9.732, 2.424, 16.171], [4.785, 9.347, 10.057], [7.02, 2.284, 12.17], [10.142, 4.735, 8.079], [2.964, 9.984, 8.378], [1.669, 2.249, 17.5], [9.903, 8.76, 10.408], [5.826, 9.678, 12.405], [0.076, 7.246, 5.285], [8.127, 0.223, 13.466], [6.92, 10.474, 6.297], [6.033, 6.236, 15.327], [5.449, 0.636, 6.631], [6.545, 5.991, 6.57], [4.686, 5.76, 11.669], [3.738, 6.014, 6.294], [5.057, 3.62, 8.045], [6.625, 3.833, 10.075], [7.717, 6.801, 5.814], [5.443, 2.107, 5.952], [2.614, 6.814, 5.461], [1.752, 9.341, 5.927], [3.278, 5.769, 12.517], [5.653, 4.68, 9.108], [9.348, 0.839, 7.27], [1.266, 7.563, 7.653], [8.036, 0.188, 10.761], [9.539, 5.99, 7.258], [3.376, 6.123, 7.879], [4.477, 2.577, 15.146], [9.642, 4.785, 10.908], [9.103, 8.836, 6.4], [5.736, 8.679, 11.178], [0.139, 1.743, 9.398], [10.342, 3.314, 7.299], [9.603, 1.749, 11.928], [6.926, 3.823, 11.661], [9.23, 7.217, 6.214], [3.193, 1.579, 11.783], [9.585, 9.716, 18.419], [4.528, 5.305, 10.117], [9.176, 4.545, 9.366], [0.321, 2.167, 10.967], [4.172, 0.146, 9.256], [2.161, 6.795, 13.21], [8.376, 4.523, 11.878], [10.108, 6.304, 11.131], [1.84, 7.282, 10.057], [0.482, 7.624, 10.914], [7.96, 9.428, 8.494], [1.597, 1.409, 11.524], [7.513, 2.824, 17.649], [6.523, 4.466, 6.003], [3.907, 4.44, 5.866], [3.986, 0.092, 6.111], [8.336, 9.266, 10.058], [1.427, 7.761, 6.037], [8.323, 10.082, 7.068], [5.77, 4.749, 12.377], [3.528, 3.043, 12.338], [5.176, 6.732, 6.103], [1.083, 5.178, 8.69], [6.45, 5.825, 8.221], [5.37, 0.556, 8.25], [7.76, 1.528, 19.249], [9.481, 5.2, 15.886], [7.898, 4.054, 21.547], [0.918, 4.869, 17.67], [7.916, 6.666, 15.752], [0.424, 10.306, 17.624], [7.899, 7.835, 22.926], [0.903, 6.588, 21.344], [4.398, 4.06, 21.556], [6.149, 5.171, 21.83], [4.397, 7.838, 22.932], [8.187, 10.389, 17.871], [6.149, -0.073, 21.838], [0.899, 4.059, 21.556], [9.648, 1.289, 23.318], [4.702, 5.694, 17.752], [2.648, 1.294, 23.326], [4.398, 2.59, 22.95], [6.149, 1.291, 23.316], [0.968, 6.594, 19.112], [7.86, 6.798, 19.138], [3.043, 5.408, 15.536], [2.649, 8.986, 23.363], [2.648, 3.739, 23.369], [6.182, 0.233, 19.696], [2.594, 7.946, 19.419], [9.645, 3.734, 23.368], [0.901, 9.313, 21.546], [4.391, 1.341, 21.363], [4.206, 3.216, 17.967], [2.647, 6.544, 23.309], [7.602, 7.856, 17.258], [7.897, 1.336, 21.361], [6.084, 2.738, 19.669], [7.712, 5.36, 17.643], [6.218, 5.454, 19.751], [4.291, 8.146, 17.225], [6.013, 4.147, 18.223], [9.65, 8.163, 18.899], [4.386, 6.589, 21.346], [0.869, 1.498, 15.81], [0.9, 7.836, 22.931], [6.151, 8.982, 23.358], [2.649, -0.068, 21.844], [7.899, 9.309, 21.54], [2.645, 5.405, 19.589], [4.71, 0.528, 17.669], [4.397, 9.314, 21.546], [3.276, 3.76, 14.217], [0.898, 2.589, 22.95], [4.318, 1.624, 19.318], [9.65, 6.539, 23.298], [0.965, 1.481, 19.266], [9.648, 5.17, 21.83], [2.648, 5.176, 21.835], [4.369, 6.966, 19.265], [2.5, 2.713, 19.806], [6.152, 3.736, 23.369], [9.62, 5.635, 19.59], [2.63, 0.17, 19.508], [6.147, 6.542, 23.296], [0.9, 1.341, 21.363], [7.898, 2.587, 22.946], [1.376, 7.407, 17.245], [9.707, 0.154, 19.772], [9.647, 8.98, 23.356], [5.786, 10.192, 15.513], [9.313, 3.844, 17.462], [9.65, -0.074, 21.839], [6.116, 7.984, 19.34], [7.897, 6.583, 21.342], [0.82, 6.073, 15.814], [1.245, 7.954, 12.343], [6.144, 9.411, 17.686], [9.704, 2.611, 19.091], [7.683, 8.244, 14.356], [0.527, 10.474, 14.376], [2.438, 9.753, 13.957], [6.578, 9.672, 13.999], [1.111, 5.768, 13.819], [2.89, 7.791, 14.265], [9.5, 9.202, 14.258], [3.569, 0.443, 12.853], [1.674, 2.816, 14.633], [4.46, 0.944, 15.891], [2.505, 9.274, 17.717], [5.114, 7.289, 11.701], [4.416, 6.548, 16.116], [9.98, 7.549, 15.316], [7.235, 8.24, 10.644], [2.739, 0.09, 15.894], [2.491, 3.906, 18.328]]}, "run_times": ["melt and quench of 2 cells with the learned potential PET-MAD, 64 runs (164 atoms): 2,065 to 4,685 s each on 4 vCPUs (AMD EPYC, Intel Xeon).", "r²SCAN relaxation, 128 runs (164 atoms): 97 to 764 s each on 16 vCPUs (AMD EPYC, Intel Xeon).", "HSE06 single point, 4 runs (164 atoms): 404 to 773 s each on 16 vCPUs (AMD EPYC, Intel Xeon)."]}